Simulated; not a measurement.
{"formula": "MgNi2PdN", "space_group": "P4/mmm", "property": "plasma frequency and Fermi velocity", "method": {"name": "r²SCAN", "program": "The DFT code and BoltzTraP2 26.3.1", "known_error": "In our tests on 28 metals, its plasma frequencies missed the measured ones by 13% in the median and were mostly too high, most of all in the magnets Fe and FeSn, at 1.7 and 2.6 times the measured."}, "notes": ["BoltzTraP2 interpolated the bands from 308 irreducible k-points. The sums over the Fermi surface are at 300 K, without spin–orbit coupling. The plasma frequency is Drude's, unscreened. All electrons are taken to have one mean free path λ, which isn't calculated. Correlations that make electrons heavier are left out."], "values": {"plasma_frequency_eV": 3.73, "rms_fermi_velocity_1e5_m_per_s": 3.37, "resistivity_times_mean_free_path_1e-16_ohm_m2": 12.8, "lowest_plasma_frequency_eV": 2.79, "highest_plasma_frequency_eV": 4.12, "resistivity_times_mean_free_path_along_best_axis_1e-16_ohm_m2": 10.2, "resistivity_times_mean_free_path_along_worst_axis_1e-16_ohm_m2": 26.2}, "structure": {"cell": {"a": 3.722, "c": 4.198}, "sites": [["Mg", "1a", 0, 0, 0], ["Ni", "2e", 0, 0.5, 0.5], ["Pd", "1c", 0.5, 0.5, 0], ["N", "1b", 0, 0, 0.5]], "relaxed_in": "r²SCAN", "starting_structure": "a calculated one from the Alexandria database"}, "ground_state": {"method": "r²SCAN", "program": "dft", "energy_above_hull_meV_per_atom": 66, "magnetic_order": "none"}, "notes_on_the_results": {"notes": ["The plasma frequency is 4.12 eV in the ab plane and 2.79 along c, with a root mean square of 3.73. On their own k-mesh, these sums have 0.55 states per eV and atom at the Fermi level.", "The resistivity times λ is 10.2 × 10⁻¹⁶ Ω m² in the ab plane and 26.2 along c, with a harmonic mean of 12.8."]}, "run_times": {"this_property": ["r²SCAN single point with band energies, 3 runs (5 atoms, 768 k-points): from 8 s (bands at 308 k-points) to 13 s (bands at 135 k-points) on 4 vCPUs (AMD EPYC), summing to 31 s.", "BoltzTraP2, band interpolation and Boltzmann transport, 2 runs (5 atoms, 4 bands): 4 s (135 irreducible k-points) and 4 s (308 irreducible k-points) on 4 vCPUs (AMD EPYC).", "Together these used 2.6 vCPU-minutes."]}}